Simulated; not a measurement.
{"material": "amorphous Ga₂₇Ge₅Te₄₇Se₂₁", "nominal_atomic_percent": {"Ga": 27.0, "Ge": 5.0, "Se": 21.0, "Te": 47.0}, "how_its_cells_were_made": "A learned potential (a NEP) cooled 6 melts of about 100 atoms (starting temperature 1200 K) at 0.7 K/ps, under 0.3 GPa, and another, PET-MAD, annealed them. VASP, in r²SCAN+rVV10 without spin, then relaxed each glass's atoms and volume at 0 K. The melts were cooled under a load, which was chosen to bring six trial glasses near their measured densities. So fast a quench leaves more disorder than a real glass has, and the composition may really crystallise or unmix.", "cell": "Number 6 of 6. One cell's values scatter about the glass's.", "atoms_in_the_cell": {"Ga": 28, "Ge": 5, "Se": 21, "Te": 48}, "structure": {"method": "A learned potential's quench, last relaxed in r²SCAN+rVV10 by our DFT code.", "cubic_cell_side_angstrom": 14.817, "positions_angstrom": {"Ga": [[9.85, 5.86, 4.17], [3.36, 8.62, 8.66], [4.31, 2.91, 6.87], [8.34, 2.37, 12.81], [0.12, 6.67, 6.96], [11.63, 6.85, 12.73], [3.43, 10.51, 3.02], [2.13, 0.33, 6.97], [7.57, 9.59, 9.08], [10.36, 14.68, 2.84], [2.11, 0.94, 0.04], [9.45, 14.59, 10.88], [0.33, 9.72, 1.73], [6.49, 2.53, 9.69], [4.56, 3.54, 13.02], [8.61, 13.94, 14.59], [3.92, 3.43, 2.18], [13.84, 12.91, 9.27], [13.57, 14.38, 5.34], [7.09, 12.7, 3.15], [5.25, 11.1, 6.5], [2.5, 12.07, 14.55], [10.88, 10.92, 8.41], [13.68, 8.6, 9.97], [2.64, 2.21, 10.06], [6.13, 11.06, 0.01], [10.68, 4.55, 0.75], [0.63, 13.82, 12.33]], "Ge": [[6.7, 3.67, 3.93], [13.18, 7.97, 3.9], [8.45, 5.98, 13.64], [0.24, 13.24, 1.69], [1.55, 6.27, 10.43]], "Se": [[7.63, 0.03, 12.53], [2.68, 4.06, 11.53], [3.86, 10.27, 0.59], [6.69, 3.82, 11.72], [6.48, 13.3, 0.89], [0.18, 11.31, 14.73], [1.16, 11.25, 3.4], [2.73, 13.82, 1.42], [12.87, 9.04, 1.85], [0.74, 0.74, 10.49], [9.76, 0.92, 0.78], [1.07, 0.05, 4.94], [5.68, 4.21, 8.26], [2.73, 12.67, 12.3], [2.37, 6.48, 7.94], [14.74, 0.25, 14.21], [2.0, 2.71, 7.74], [13.36, 6.53, 8.8], [13.42, 12.85, 11.57], [11.37, 4.37, 3.03], [10.36, 6.9, 0.1]], "Te": [[9.35, 4.94, 6.71], [7.69, 9.26, 1.11], [9.99, 12.1, 10.67], [4.3, 0.98, 13.33], [3.37, 8.22, 11.23], [1.51, 2.9, 1.59], [7.01, 11.98, 8.2], [4.84, 0.32, 7.03], [10.96, 7.98, 5.14], [10.34, 12.21, 6.22], [0.26, 8.74, 5.43], [7.54, 5.99, 3.02], [12.57, 1.0, 3.45], [8.87, 1.56, 9.04], [5.87, 7.79, 8.1], [6.05, 11.32, 12.26], [10.2, 11.92, 14.29], [12.31, 9.27, 12.15], [14.25, 5.72, 2.87], [12.39, 14.71, 7.8], [5.85, 1.72, 2.43], [4.72, 0.56, 10.09], [3.79, 8.02, 3.77], [12.04, 3.91, 6.44], [13.7, 5.32, 13.08], [0.37, 4.57, 5.19], [4.55, 5.25, 0.18], [8.69, 10.58, 3.33], [0.55, 8.86, 11.96], [13.12, 2.58, 8.51], [6.18, 8.81, 5.52], [1.67, 7.39, 1.73], [10.66, 2.29, 11.56], [6.24, 7.36, 13.5], [8.3, 14.53, 4.46], [1.65, 13.49, 9.01], [13.5, 10.54, 8.19], [10.99, 12.12, 2.1], [8.32, 2.55, 5.63], [4.73, 12.47, 4.28], [2.73, 10.77, 7.32], [12.84, 11.88, 5.01], [8.19, 3.73, 0.23], [4.3, 4.48, 4.73], [9.86, 8.56, 8.55], [7.83, 9.25, 11.78], [12.31, 3.13, 14.03], [9.54, 6.09, 11.29]]}}, "density": {"method": "The volume that VASP's r²SCAN+rVV10 gave after the learned potential's quench.", "known_error": "It was about 4% under the measured density in 32 chalcogenide glasses and films.", "g_per_cm3": 5.16}, "thermal_conductivity": {"method": "Calculated by the harmonic theory of Allen and Feldman, in r²SCAN+rVV10 without spin, by our plane-wave PAW DFT code. That relaxed the cell's atoms again at its volume, to 0.003 eV/Å, and found its force constants by perturbation theory, at 420 eV and Γ. They were interpolated to 4×4×4 wavevectors, with the long-ranged forces of the Born charges. A mode's diffusivity sums its couplings to the others by the heat flux, and we gave that sum's delta function a Gaussian's standard deviation of 0.34 meV, which is four spacings of the lower half of the modes. The modes have Bose–Einstein statistics, and the structure is frozen at every temperature. Anharmonicity, the long free paths of sound waves, any electrons' heat and a film's interfaces are left out.", "known_error": "It usually reads low, and it failed its check on changes. For about 35 chalcogenide glasses and films at room temperature, it gave a median of about 0.75 of the measured value, and 0.6 to 1.15 for eight in ten. Most bulk selenides read about 0.7, as did Ge₂Sb₂Te₅, the best-measured film, while one laboratory's films and two Te-rich glasses mostly read high. It followed the changes among bulk Ge–Ga–Se glasses, but among like tellurides it did worse than assuming none. Other temperatures are unchecked, and many such glasses soften or crystallise below 600 K.", "at_300_k_w_per_m_k": 0.136, "along_x_y_and_z_at_300_k_w_per_m_k": [0.138, 0.12, 0.149], "by_temperature_w_per_m_k": {"100 K": 0.124, "150 K": 0.131, "200 K": 0.134, "250 K": 0.135, "300 K": 0.136, "400 K": 0.137, "500 K": 0.137, "600 K": 0.137}}, "dielectric_response": {"method": "Perturbation theory in r²SCAN+rVV10 by our DFT code, on one shifted k-point, with the ions' part from the harmonic modes at Γ. One soft mode can dominate that part in a cell.", "known_error": "These weren't checked against measurements, and defect levels in a quenched cell's gap can inflate them. In 99 chalcogenide cells the electronic constant was a median 6% above that of a method in VASP, and the static one 9%. In this cell, the program warned that the k-points may be too few for this response.", "electronic_dielectric_constant": 10.5, "static_dielectric_constant": 19.4, "mean_born_charges_e": {"Ga": 2.38, "Ge": 2.13, "Se": -1.99, "Te": -0.74}}, "run_times": ["r²SCAN+rVV10 relaxation, perturbation theory with a field and Allen–Feldman sums in our DFT code (102 atoms): 4,550 s on 16 vCPUs (AMD EPYC)."]}